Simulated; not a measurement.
{"material": "amorphous Nb₇₆Hf₂₄ oxide", "family": "optical oxide films and glasses", "design": {"base": "Nb", "second": "Hf", "second_percent": 24, "third": null, "third_percent": 0, "fourth": null, "fourth_percent": 0}, "nominal_atomic_percent": {"Hf": 7.1, "Nb": 22.49, "O": 70.41}, "method": "One cell of this glass, which learned potentials quenched from the melt and DFT then relaxed. One cell's values scatter about the glass's. Springs kept the hot anions from pairing. So fast a quench leaves more disorder than a real glass has, and the composition may really crystallise or unmix. VASP then calculated the cells in r²SCAN+rVV10 at one k-point, without spin. A cell counts as relaxed if no force is over 0.15 eV/Å. A learned potential proposes how the ions follow a strain or a field, and directions in which it slides are pinned. That can leave one cell's modulus a fifth too high. The moduli are Voigt's averages, an upper bound. Neighbours are counted within 1.32 times the cation's usual distance to its three nearest anions, and their means are over the cations. The mean bond length averages each kind of bond's median. The formation energy is from the elements' crystals and molecules, whose runs had their own cutoff and k-meshes, with no correction. The electrons' responses are plain r²SCAN's. The spectrum is of independent electrons on a finer mesh, with the empty bands raised by HSE06's shift. Tauc's line is fitted where α is 30,000 to 200,000 per cm, and no gap is given where it ends well below the cells' lowest transitions. The index is at 633 nm, from ε∞ in a finite field, with that spectrum's dispersion.", "check_against_measurements": {"summary": "Against measurements on dense films and bulk glasses of oxides and oxynitrides, this method's mean error, and its root-mean-square error in a change, were: density 1% low and 5% (45 cases); Young's modulus 18% low and 21% (29 cases); index 1% high and 3% (34 cases); dielectric constant κ 3% low and 37% (76 cases); Tauc gap 13% low and 23% (31 cases, and 1 with no value). Over amorphous materials of all sorts, they were 1% high and 2% for 50 bond lengths, and 1% high and 13% for 53 coordination numbers. No formation energy or thermal conductivity was compared.", "properties": {"density": {"bar": "met", "least_change_taken_as_resolved": "12%"}, "Young's modulus": {"bar": "missed, with an error in a change of 21% (23% among films), against a bar of 11% and 64% for predicting no change", "least_change_taken_as_resolved": "26%"}, "refractive index": {"bar": "missed, with an error in a change of 4.1% among films, against a bar of 3.5% and 19% for predicting no change", "least_change_taken_as_resolved": "7%"}, "dielectric constant κ": {"bar": "missed, with an error in a change of 37% (45% among films), against a bar of 15% and 90% for predicting no change", "least_change_taken_as_resolved": "57%"}, "Tauc gap": {"bar": "missed, with an error in a change of 23%, against a bar of 9% and 39% for predicting no change", "least_change_taken_as_resolved": "26%"}, "mean bond length": {"bar": "missed, with an error in a change of 2.7% among films, against a bar of 2% and 22% for predicting no change", "least_change_taken_as_resolved": "4%"}, "mean coordination number": {"bar": "missed, with an error in a change of 13% (15% among films), against a bar of 10% and 69% for predicting no change", "least_change_taken_as_resolved": "17%"}}}, "atoms_in_the_cell": {"Hf": 7, "Nb": 22, "O": 69}, "density_g_per_cm3": 5.232, "youngs_modulus_gpa": 84.695, "mean_coordination": 5.828, "mean_bond_length_angstrom": 1.992, "formation_energy_ev_per_atom": -3.03, "static_dielectric_constant": 20.232, "refractive_index": 2.127, "tauc_gap_ev": 4.218, "bulk_modulus_gpa": 68.568, "shear_modulus_gpa": 32.723, "electronic_dielectric_constant": 4.309, "hse06_gap_between_levels_at_gamma_ev": 4.252, "failures": [], "structure_from_the_learned_potential": {"cubic_cell_side_angstrom": 11.238, "positions_angstrom": {"Hf": [[2.318, 6.215, 2.583], [7.398, 8.798, 7.781], [2.367, 9.755, 3.879], [4.002, 1.416, 2.949], [6.375, 3.059, 4.696], [6.992, 6.559, 4.816], [4.581, 9.313, 10.143]], "Nb": [[0.97, 2.879, 2.905], [8.471, 5.176, 7.324], [7.757, 4.54, 10.895], [10.122, 0.525, 4.992], [4.999, 8.851, 2.533], [9.668, 7.179, 9.939], [0.218, 3.178, 6.785], [10.397, 1.852, 10.098], [10.839, 8.854, 6.21], [5.711, 4.694, 1.833], [4.449, 8.289, 6.571], [8.301, 9.812, 3.547], [10.637, 10.543, 1.52], [3.485, 5.386, 6.034], [3.311, 2.152, 5.923], [5.854, 1.512, 10.955], [2.686, 1.16, 11.089], [8.699, 2.171, 1.966], [6.198, 1.118, 7.747], [1.85, 10.77, 6.964], [10.656, 5.682, 4.477], [1.359, 9.406, 9.746]], "O": [[2.83, 8.303, 9.853], [8.267, 11.039, 5.002], [8.194, 8.239, 9.608], [0.885, 10.218, 2.582], [3.156, 6.824, 7.166], [1.034, 1.897, 10.609], [11.159, 10.962, 6.436], [5.169, 6.305, 5.816], [9.343, 9.003, 7.232], [2.724, 0.168, 5.25], [4.055, 5.462, 1.771], [0.343, 3.957, 4.51], [7.295, 1.261, 0.884], [2.951, 10.527, 10.877], [6.568, 9.98, 2.822], [10.086, 2.038, 6.158], [6.972, 2.038, 6.412], [11.067, 3.164, 8.531], [3.969, 10.597, 2.938], [10.143, 4.651, 6.448], [1.754, 11.16, 8.819], [1.596, 1.634, 6.824], [2.696, 2.604, 4.096], [9.929, 0.957, 0.613], [6.343, 4.94, 3.65], [4.929, 1.521, 4.771], [5.486, 8.408, 8.575], [8.902, 5.718, 4.126], [2.713, 5.826, 4.437], [9.487, 0.305, 2.925], [4.597, 3.733, 5.889], [8.138, 8.163, 4.264], [7.875, 6.843, 6.822], [10.502, 2.917, 2.137], [7.947, 3.845, 1.593], [4.508, 1.05, 1.007], [5.545, 11.089, 9.996], [2.181, 3.961, 6.578], [7.054, 10.729, 7.714], [3.533, 9.765, 7.348], [0.289, 1.28, 4.035], [2.183, 1.631, 1.802], [5.153, 8.679, 0.693], [0.094, 7.942, 10.255], [9.859, 0.641, 9.017], [6.662, 2.104, 9.244], [7.989, 2.291, 3.687], [7.357, 4.541, 5.949], [4.322, 1.31, 7.348], [3.984, 8.734, 4.841], [9.885, 6.19, 8.447], [5.359, 2.906, 2.707], [9.355, 9.255, 1.828], [1.617, 4.376, 2.034], [5.803, 7.407, 3.263], [0.288, 10.294, 11.115], [0.353, 6.498, 3.074], [2.967, 8.16, 2.549], [1.53, 9.193, 5.593], [6.665, 5.836, 0.662], [9.018, 3.11, 10.608], [5.967, 3.537, 0.086], [10.299, 9.649, 4.567], [9.173, 5.844, 11.154], [0.795, 9.098, 7.911], [6.261, 8.568, 6.084], [7.591, 4.797, 8.966], [3.869, 2.085, 10.115], [10.997, 7.023, 5.766]]}}, "structure_relaxed_by_dft": {"cubic_cell_side_angstrom": 11.175, "positions_angstrom": {"Hf": [[2.285, 6.197, 2.537], [7.432, 8.707, 7.724], [2.372, 9.695, 3.933], [3.923, 1.405, 2.829], [6.328, 2.983, 4.669], [6.953, 6.526, 4.807], [4.592, 9.239, 10.04]], "Nb": [[0.952, 2.853, 2.814], [8.467, 5.125, 7.293], [7.7, 4.552, 10.861], [10.082, 0.501, 4.969], [4.969, 8.797, 2.517], [9.639, 7.168, 9.966], [0.198, 3.166, 6.743], [10.284, 1.837, 10.036], [10.862, 8.81, 6.212], [5.679, 4.684, 1.865], [4.473, 8.239, 6.554], [8.283, 9.724, 3.493], [10.625, 10.494, 1.524], [3.437, 5.377, 6.02], [3.291, 2.161, 5.847], [5.762, 1.562, 10.858], [2.555, 1.097, 10.834], [8.62, 2.143, 1.91], [6.095, 1.011, 7.74], [1.91, 10.765, 7.027], [10.591, 5.657, 4.416], [1.425, 9.331, 9.799]], "O": [[2.864, 8.16, 9.803], [8.24, 10.938, 4.967], [8.143, 8.18, 9.608], [0.902, 10.131, 2.615], [3.107, 6.843, 7.112], [0.957, 2.038, 10.522], [11.172, 10.913, 6.41], [5.156, 6.277, 5.858], [9.383, 8.952, 7.27], [2.678, 0.153, 5.249], [4.021, 5.443, 1.755], [0.324, 3.939, 4.447], [7.176, 1.242, 0.861], [2.987, 10.355, 10.824], [6.546, 9.912, 2.813], [10.002, 2.031, 6.113], [6.82, 1.914, 6.357], [10.864, 3.164, 8.466], [3.937, 10.548, 2.916], [10.144, 4.68, 6.4], [1.844, 0.05, 8.901], [1.581, 1.654, 6.797], [2.639, 2.58, 4.017], [9.818, 0.923, 0.609], [6.27, 4.885, 3.695], [4.841, 1.495, 4.683], [5.504, 8.296, 8.479], [8.823, 5.639, 4.108], [2.708, 5.811, 4.396], [9.445, 0.287, 2.897], [4.556, 3.719, 5.826], [8.136, 8.082, 4.223], [7.895, 6.789, 6.771], [10.398, 2.919, 2.081], [7.812, 3.832, 1.618], [4.38, 1.013, 0.879], [5.451, 11.075, 9.787], [2.146, 3.973, 6.542], [7.069, 10.63, 7.669], [3.582, 9.731, 7.401], [0.276, 1.279, 3.988], [2.087, 1.59, 1.702], [5.154, 8.647, 0.674], [0.096, 8.011, 10.391], [9.802, 0.593, 8.954], [6.578, 2.122, 9.147], [7.933, 2.241, 3.652], [7.357, 4.416, 5.978], [4.22, 1.249, 7.266], [4.051, 8.733, 4.805], [9.882, 6.201, 8.468], [5.3, 2.879, 2.64], [9.355, 9.179, 1.78], [1.589, 4.36, 1.969], [5.79, 7.343, 3.24], [0.449, 10.462, 11.088], [0.324, 6.49, 3.005], [2.965, 8.124, 2.559], [1.612, 9.092, 5.675], [6.597, 5.834, 0.664], [8.882, 3.041, 10.637], [5.884, 3.528, 0.056], [10.296, 9.583, 4.564], [9.147, 5.805, 11.153], [0.843, 9.155, 7.971], [6.293, 8.489, 6.02], [7.582, 4.786, 8.945], [3.737, 2.105, 9.963], [10.968, 6.998, 5.706]]}}, "run_times": ["melt and quench on the learned potential PET-MAD-S 1.6 (with VASP's single points, to correct its pressure), 6 runs (98 atoms): 4,657 to 8,881 s each on 4 vCPUs (AMD EPYC).", "r²SCAN+rVV10 relaxation in VASP, 6 runs (98 atoms): 535 to 3,553 s each on 16 vCPUs (AMD EPYC).", "r²SCAN response to a field in VASP, 4 runs (98 atoms): 2,822 to 4,030 s each on 16 vCPUs (AMD EPYC).", "r²SCAN response to a field in VASP (again, by damped steps, as the Born charges had missed their sum rule), 2 runs (98 atoms): 5,031 to 7,623 s each on 16 vCPUs (AMD EPYC).", "r²SCAN+rVV10 force constants in VASP, 4 runs (98 atoms): 770 to 1,089 s each on 16 vCPUs (AMD EPYC).", "r²SCAN+rVV10 elastic constants in VASP, 6 runs (98 atoms): 1,059 to 2,060 s each on 16 vCPUs (AMD EPYC).", "HSE06 levels in VASP, 4 runs (98 atoms): 276 to 355 s each on 16 vCPUs (AMD EPYC).", "r²SCAN optical spectrum in VASP, 4 runs (98 atoms): 828 to 1,085 s each on 16 vCPUs (AMD EPYC)."]}